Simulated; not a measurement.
{"formula": "Sc2Au3Zn", "space_group": "P-3m1", "property": "optical response and colour of a metal", "method": {"name": "r²SCAN", "program": "dft", "known_error": "In our tests on 21 metals, its reflectance near 633 nm missed the measured one by 4 percentage points in the median, but by 19 to 28 in copper, TiN and AuAl₂, and in an earlier test by 38 in VN."}, "notes": ["The spectrum is that of independent particles, without local fields or spin–orbit coupling. The free electrons' damping isn't calculated, but taken as 0.1 eV. The transitions between bands are smeared by 0.1 eV, and their lifetimes, which would smooth peaks and dips, are left out.", "A reflectance is a flat surface's at normal incidence, and the colour is that of its mirror reflection in daylight. They and ε are means over polarisations. The film is free-standing and has that mean ε, and the sunlight is AM1.5G. The sphere is far smaller than the wavelength, and a value for a range is a mean over photon energy.", "r²SCAN puts the filled d bands of Au too high, so any transitions from them begin too low, in a true metal by some tenths of an eV.", "The lowest plasmon is taken as the first energy at which ε₁ rises through zero with an ε₂ under 2, or under 5 if that zero is sharp. The strongest peak of energy loss can lie far higher. Over 8 eV ε₁ often grazes zero, so the plasmon can be many eV wide, and another zero could have counted. Its energy hasn't been tested against measurement."], "values": {"unscreened_plasma_energy_of_free_electrons_eV": 4.17, "least_unscreened_plasma_energy_over_polarisations_eV": 3.79, "polarisation_of_plasmon_and_onset": "across c", "lowest_plasmon_eV": 11.98, "interband_onset_eV": null, "reflectance_percent": {"450 nm": 40, "550 nm": 47, "633 nm": 60, "650 nm": 62}, "permittivity_at_633_nm": {"ε1": -6.3, "ε2": 8.9}, "interband_ε2": {"0.5 eV": 170, "0.75 eV": 56, "1 eV": 28, "1.25 eV": 17, "1.5 eV": 12, "2 eV": 8.6, "3 eV": 8.3, "5 eV": 8.1}, "plasmonic_quality_−ε1/ε2_at_633_nm": 0.71, "colour_CIELAB": {"L*": 75, "a*": 8, "b*": 9, "C*": 12}, "sunlight_absorbed_by_an_opaque_piece_percent": 34, "daylight_through_a_10_nm_film_percent": 45, "width_of_hyperbolic_range_eV": 0.0, "absorption_of_a_small_sphere_in_water_um2_per_um3": {"400 to 700 nm": 27, "700 to 1350 nm": 4.7}, "mean_interband_ε2_from_800_to_2500_nm": 44}, "structure": {"cell": {"a": 4.682, "c": 11.453}, "sites": [["Sc", "1a", 0, 0, 0], ["Sc", "1b", 0, 0, 0.5], ["Sc", "2d", "1/3", "2/3", 0.1821], ["Au", "2c", 0, 0, 0.2491], ["Au", "2d", "1/3", "2/3", 0.4265], ["Au", "2d", "1/3", "2/3", 0.9275], ["Zn", "2d", "1/3", "2/3", 0.6685]], "relaxed_in": "r²SCAN", "starting_structure": "a calculated one from the Alexandria database"}, "ground_state": {"method": "r²SCAN", "program": "dft", "energy_above_hull_meV_per_atom": 64, "magnetic_order": "none"}, "notes_on_the_results": {"notes": ["The free electrons' plasma energy is 4.17 eV (4.3 across c and 3.8 along c). The plasmon is given for light polarised across c, where the crystal conducts best. That polarisation's ε₁ first rises through zero at 2.52 eV, but with an ε₂ of 8.1 that is too damped to count as a plasmon. The lowest zero that is sharp, or has little loss, is the plasmon at 11.98 eV.", "Up to 8 eV, the mean ε₂ of the transitions between bands has a local peak of 9.9 at 5.3 eV. For light polarised across c, the ε₂ of the transitions between bands is already over 1 at 0.3 eV, the lowest energy that is looked at, so no onset is given. A clear window, in which it stays under 1 just above the plasmon, is looked for only where the plasmon lies under 5 eV.", "The absorption of a small sphere of it in water has no strong, clear peak between 0.5 and 5 eV. The sphere's plasmon needs ε₁ near −3.5 and a small ε₂.", "From 2.53 eV to 3.00 eV, ε₁ is negative for one polarisation and positive for another, and that is the widest of several such stretches. But to count as hyperbolic it has to be larger in size than ε₂ in both, and no such range is 0.05 eV wide. Within that stretch it comes nearest at 2.72 eV, where ε is 0.94 + 8.8i across c and −1.1 + 9.2i along c."]}, "run_times": {"this_property": ["r²SCAN single point with independent-particle optics (12 atoms, 243 k-points, 176 bands, k·p interpolation between the k-points): 58 s on 4 vCPUs (AMD EPYC)."]}}